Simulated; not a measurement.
{"formula": "YSc5Sb6", "space_group": "C2/m", "property": "optical response and colour of a metal", "method": {"name": "r²SCAN+rVV10", "program": "dft", "known_error": "In our tests on 21 metals, its reflectance near 633 nm missed the measured one by 4 percentage points in the median, but by 19 to 28 in copper, TiN and AuAl₂, and in an earlier test by 38 in VN."}, "notes": ["The spectrum is that of independent particles, without local fields or spin–orbit coupling. The free electrons' damping isn't calculated, but taken as 0.1 eV. The transitions between bands are smeared by 0.1 eV, and their lifetimes, which would smooth peaks and dips, are left out.", "A reflectance is a flat surface's at normal incidence, and the colour is that of its mirror reflection in daylight. They and ε are means over polarisations. The film is free-standing and has that mean ε, and the sunlight is AM1.5G. The sphere is far smaller than the wavelength, and a value for a range is a mean over photon energy.", "The lowest plasmon is taken as the first energy at which ε₁ rises through zero with an ε₂ under 2, or under 5 if that zero is sharp. The strongest peak of energy loss can lie far higher. Over 8 eV ε₁ often grazes zero, so the plasmon can be many eV wide, and another zero could have counted. Its energy hasn't been tested against measurement."], "structure": {"cell": {"a": 7.246, "b": 12.545, "c": 7.251, "beta": 109.49}, "sites": [["Y", "2a", 0, 0, 0], ["Sc", "2d", 0, 0.5, 0.5], ["Sc", "4g", 0, 0.3323, 0], ["Sc", "4h", 0, 0.1629, 0.5], ["Sb", "4i", 0.2582, 0, 0.747], ["Sb", "8j", 0.2433, 0.3289, 0.7437]], "relaxed_in": "r²SCAN+rVV10", "starting_structure": "a calculated one from the Alexandria database"}, "values": {"unscreened_plasma_energy_of_free_electrons_eV": 2.63, "polarisation_of_plasmon_and_onset": "none, as they are those of the mean ε", "lowest_plasmon_eV": 15.49, "interband_onset_eV": null, "reflectance_percent": {"450 nm": 43, "550 nm": 43, "633 nm": 44, "650 nm": 44}, "permittivity_at_633_nm": {"ε1": 7.9, "ε2": 15}, "interband_ε2": {"0.5 eV": 4.2, "0.75 eV": 2.8, "1 eV": 14, "1.25 eV": 17, "1.5 eV": 17, "2 eV": 15, "3 eV": 14, "5 eV": 8.0}, "colour_CIELAB": {"L*": 72, "a*": 1, "b*": 0, "C*": 1}, "sunlight_absorbed_by_an_opaque_piece_percent": 56, "daylight_through_a_10_nm_film_percent": 30, "width_of_hyperbolic_range_eV": 0.0, "absorption_of_a_small_sphere_in_water_um2_per_um3": {"400 to 700 nm": 13, "700 to 1350 nm": 4.4}, "mean_interband_ε2_from_800_to_2500_nm": 11}, "ground_state": {"method": "r²SCAN+rVV10", "program": "dft", "energy_above_hull_meV_per_atom": 9, "magnetic_order": "none"}, "notes_on_the_results": {"notes": ["The mean ε₁ first rises through zero at 0.59 eV, but with an ε₂ of 5.5 that is too damped to count as a plasmon. The lowest zero that is sharp, or has little loss, is the plasmon at 15.49 eV.", "Up to 8 eV, the mean ε₂ of the transitions between bands has a local peak of 17 at 1.4 eV. It is already over 1 at 0.3 eV, the lowest energy that is looked at, so no onset is given. A clear window, in which it stays under 1 just above the plasmon, is looked for only where the plasmon lies under 5 eV.", "Between 0.5 and 5 eV, a small sphere of it in water absorbs with its most prominent peak at 0.57 eV, where its cross-section for each volume is 9.3 μm² per μm³ and ε is −1.9 + 6.1i. By 5 eV that cross-section has risen further, to 62. The sphere's plasmon needs ε₁ near −3.5 and a small ε₂."]}, "run_times": {"this_property": ["r²SCAN+rVV10 single point with independent-particle optics (12 atoms, 6×6×6 k-mesh, 196 bands, k·p interpolation between the k-points): 87 s on 16 vCPUs (AMD EPYC)."]}}